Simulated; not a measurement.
{"formula": "Si", "space_group": "P2_1/m", "property": "large polarons", "method": {"name": "r²SCAN, by Fröhlich's model and Feynman's solution of it, from the band masses, the Born charges and the vibrations at Γ", "program": "dft", "known_error": "In our tests on six simple semiconductors and halides, the electrons' coupling lay within 20% of the value that follows from measurements in five (listed by Devreese, arXiv:cond-mat/0004497) and was half of it in CuCl (whose measured phonon we took from memory), and holes, edges of d or f bands and compounds of Pb, Bi or Po weren't tested."}, "notes": ["Masses are in electron masses, at the polar phonons' energy from each band edge, and α is the Fröhlich coupling. The model leaves out short-range forces, which can trap a carrier whatever its α.", "Here k is in the reciprocal vectors of the cell that is given."], "caution": "Some of these results are doubtful; see the notes after them.", "values": {"electron_frohlich_coupling": null, "electron_polaron_binding_meV": null, "electron_polaron_mass_m_e": null, "hole_frohlich_coupling": 0.004, "hole_polaron_binding_meV": 0.16, "hole_polaron_mass_m_e": 0.57, "mean_longitudinal_polar_phonon_meV": 38}, "structure": {"cell": {"a": 6.631, "b": 3.844, "c": 14.768, "beta": 98.49}, "sites": [["Si", "2e", 0.011, 0.25, 0.2871], ["Si", "2e", 0.2303, 0.25, 0.9219], ["Si", "2e", 0.2835, 0.25, 0.0832], ["Si", "2e", 0.4811, 0.25, 0.6951], ["Si", "2e", 0.5367, 0.25, 0.8586], ["Si", "2e", 0.7081, 0.25, 0.3538], ["Si", "2e", 0.8102, 0.25, 0.6527], ["Si", "2e", 0.8944, 0.25, 0.5021], ["Si", "2e", 0.9581, 0.25, 0.1277]], "relaxed_in": "r²SCAN", "starting_structure": "a calculated one from the Open Quantum Materials Database"}, "ground_state": {"method": "r²SCAN", "program": "dft", "energy_above_hull_meV_per_atom": 37, "magnetic_order": "none"}, "notes_on_the_results": {"notes": ["ε∞ is 11.88 and ε₀ is 11.9, and 1/ε∞ − 1/ε₀, as a mean over directions, is 0.000279. The longitudinal polar modes that screen most lie between 24 and 53 meV.", "Electrons, at the zone-boundary point k = (0.5, 0, −0.5): the conductivity mass is 0.32, and α uses ⟨√m⟩² = 0.47. Summed over the polar modes, α is 0.00, and with a mean phonon of 39 meV the length √(ħ/2mω) is 14.4 Å. The polaron is bound by 0.16 meV, and its mass is 0.32. With the band's anisotropy, the coupling adds to the polaron's mass, to first order, as α = 0.01 would in a round band. By direction and band, the masses run from about 0.13 to 17 or more, so one mass stands for them only roughly. The conductivity mass and the polaron's mass are unsure, since they depend on how the band is interpolated and averaged between the calculated directions. None of these numbers for the electrons counts as a value, since in r²SCAN another valley at Γ, or a flat stretch of the band, lies within 0.05 eV of their edge, and the model leaves that out.", "Holes, at Γ: the conductivity mass is 0.56, and α uses ⟨√m⟩² = 0.57, over 2 bands. Summed over the polar modes, α is 0.00, and with a mean phonon of 38 meV the length √(ħ/2mω) is 13.2 Å. The polaron is bound by 0.16 meV, and its mass is 0.57. With the band's anisotropy, the coupling adds to the polaron's mass, to first order, as α = 0.00 would in a round band. By direction and band, the masses run from about 0.13 to 2.7 or more, so one mass stands for them only roughly.", "Each band within 0.12 eV of an edge is calculated out to 0.4 Å⁻¹ from it, and interpolated smoothly between the calculated directions. The conductivity mass is from the carriers' mean squared speed in those bands, by Boltzmann's weights. Their kT is set to two fifths of the phonons' energy, so that a parabolic band's current would be carried at that energy.", "For the coupling and the range of masses, a band is taken as a parabola in each direction, which understates α and the polaron's mass where it flattens further out. Where it doesn't reach the phonons' energy, the parabola is fitted where it comes nearest to that, and is rough. In the coupling, a split-off band counts by its Boltzmann factor at 300 K, or is left out if it's over 0.04 eV away and flat in some direction. A polaron's mass is the conductivity mass times the factor that Feynman's whole solution gives for the ellipsoid that best fits its band.", "With so narrow a calculated gap, ε∞ and a light band's mass can be far off, and the polarons' values with them.", "The remaining notes are on the crystal's structure and ground state.", "Another structure of this formula, a measured one (COD 4104917) in space group Fd-3m, lies 37 meV per atom below the crystal.", "At its size, the gap in r²SCAN is typically 20 to 40% too narrow, by our tests, and can be under half the real one."]}, "run_times": {"this_property": ["r²SCAN DFPT Γ-point phonons, permittivity and Born charges with their ground state (18 atoms, 70 k-points, 432-point k-mesh for the density and further k-points of its own for the field's response): 3.1 min on 16 vCPUs (Intel Xeon).", "r²SCAN single point with band energies, 2 runs (18 atoms, 30 k-points, bands at 105 k-points): 13 to 17 s each on 16 vCPUs (Intel Xeon).", "r²SCAN single point with band energies, 2 runs (18 atoms, 30 k-points, bands at 5 k-points): 8 s each on 4 vCPUs (Intel Xeon).", "Together these used 59 vCPU-minutes."]}}